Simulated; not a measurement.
{"formula": "Mg2GaNbN4", "space_group": "Pmn2_1", "property": "band gap under pressure", "method": {"name": "r²SCAN, from cells of slightly less and more volume with the shape and atoms relaxed, at 0 K", "program": "dft", "known_error": "In our tests of r²SCAN on nine mostly stiff crystals without moments, the gap's dE/d ln V was on average 1.0 eV from the measured one and its dE/dP 7 meV per GPa, though a soft crystal's error per GPa can be many times that."}, "notes": ["The remaining notes are on the crystal's structure and ground state.", "The gap in r²SCAN is typically 20 to 30% too narrow, by our tests."], "structure": {"cell": {"a": 6.632, "b": 5.84, "c": 5.222}, "sites": [["Mg", "4b", 0.2498, 0.1668, 0], ["Ga", "2a", 0, 0.333, 0.4939], ["Nb", "2a", 0, 0.6601, 0.9944], ["N", "2a", 0, 0.3489, 0.1196], ["N", "2a", 0, 0.6484, 0.6242], ["N", "4b", 0.249, 0.8201, 0.0956]], "relaxed_in": "r²SCAN", "starting_structure": "a calculated one from the Alexandria database"}, "values": {"gap_slope_with_pressure_meV_per_GPa": 18.4, "gap_slope_with_log_volume_eV": -2.67, "least_direct_gap_slope_with_log_volume_eV": -2.62, "hydrostatic_bulk_modulus_GPa": 145}, "ground_state": {"method": "r²SCAN", "program": "dft", "energy_above_hull_meV_per_atom": 60, "band_gap_eV": 3.38, "magnetic_order": "none"}, "notes_on_the_results": {"notes": ["With 2% less and more volume (steps of 0.02 in ln V), and the shape and atoms relaxed, the pressure changes by +3.01 and −2.80 GPa, which is a bulk modulus of 145 GPa. Each 1% of volume changes a by 0.25%, b by 0.28% and c by 0.48%.", "The r²SCAN gap changes by +52 meV when squeezed and by −55 meV when stretched, so dE/d ln V is −2.67 eV and dE/dP is 18.4 meV per GPa.", "The least direct gap changes by +51 meV when squeezed and by −53 meV when stretched, so its dE/d ln V is −2.62 eV and its dE/dP is 18.0 meV per GPa."]}, "run_times": {"this_property": ["r²SCAN relaxation in a fixed cell, 8 runs (16 atoms, 200 k-points): from 13 s (1 step) to 30 s (5 steps) on 16 vCPUs (Intel Xeon), summing to 3.0 min.", "r²SCAN single point with band energies, 3 runs (16 atoms, 48 k-points, bands at 46 k-points): 15 to 25 s each on 4 vCPUs, summing to 55 s.", "Together these used 52 vCPU-minutes."]}}